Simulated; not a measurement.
{"material": "amorphous B₅₇N₃₁H₁₂ at 2.640 g/cm³", "nominal_atomic_percent": {"B": 57.0, "H": 12.0, "N": 31.0}, "how_its_cells_were_made": "Learned potentials (NEPs) cooled 6 melts of about 108 atoms (starting temperature 3800 to 4000 K) at 8.8 to 34 K/ps, at the stated density. Of several coolings of each, the amorphous one of lowest energy was annealed by the learned potential PET-MAD. The amorphous ones were 4 from NEP89. VASP, in r²SCAN+rVV10 without spin, then relaxed each glass's atoms at 0 K. Springs hindered gas molecules from forming while it was hot. The density is an input. So fast a quench leaves far more dangling bonds than a real film has, and the composition may really crystallise or unmix.", "cells": 4, "density": {"method": "It's an input.", "g_per_cm3": 2.64}, "pressure": {"method": "The static pressure at that density, in r²SCAN+rVV10 by our DFT code.", "known_error": "It was within 1.5 GPa of VASP's in 19 films. It depends on the quench, and isn't a prediction of a deposited film's stress.", "gpa": 4.3}, "thermal_conductivity": {"method": "Calculated by the harmonic theory of Allen and Feldman, in r²SCAN+rVV10 without spin, by our plane-wave PAW DFT code. That relaxed each cell's atoms again at its volume, to 0.003 eV/Å, and found its force constants by perturbation theory, at 500 eV and the k-point (¼, ¼, ¼). They were interpolated to 4×4×4 wavevectors, with the long-ranged forces of the Born charges. Those forces are left out in cell 2, and the levels there are smeared by 0.05 eV. A mode's diffusivity sums its couplings to the others by the heat flux, and we gave that sum's delta function a Gaussian's standard deviation of 2.4 meV, which is four spacings of the lower half of the modes. The modes have Bose–Einstein statistics, and the structure is frozen at every temperature. Anharmonicity, the long free paths of sound waves, any electrons' heat and a film's interfaces are left out.", "known_error": "It failed its check, and can read far too low. For 17 films of silicon nitride, silicon and carbon at room temperature, it gave a median 0.7 of the measured value, and 0.4 to 1.0 for eight in ten. It told them apart no better than one constant does. Hydrogenated silicon came out at a third of the measured value, and a bulk diamond-like carbon at under a tenth. Three carbon films read 0.8 to 1.5 at room temperature, and 0.4 to 0.9 at 100 K.", "numerical_tests": "In tests on ten networks' cells, more k-points moved the value at 300 K by 1% or less, and the Born charges' forces by up to 3%. Twice the atoms raised silicon's by 11%. VASP's force constants, with our own sum, agreed within about 1% in one cell.", "cautions": ["Some of these results are doubtful; see the notes after them."], "at_300_k_w_per_m_k": 1.93, "its_standard_error_over_the_cells": 0.03, "by_cell_at_300_k_w_per_m_k": {"1": 1.89, "2": 2.0, "3": 1.97, "4": 1.85}, "thermal_diffusivity_at_300_k_mm2_per_s": 0.789, "by_temperature_w_per_m_k": {"100 K": 0.488, "150 K": 0.9, "200 K": 1.3, "250 K": 1.64, "300 K": 1.93, "400 K": 2.34, "500 K": 2.6, "600 K": 2.78}, "notes_on_the_results": {"cautions": ["In cells 1, 3 and 4, halving or doubling the Gaussian changes the value at 300 K by 11 to 14%.", "In every cell, halving or doubling the Gaussian changes the value at 100 K by 24 to 40%.", "Cell 2: Its response to a field was very uneven, or off by over 10% by the program's estimate, so it was run again without the field."]}}, "minimum_thermal_conductivity": {"method": "Cahill and Pohl's formula, for comparison, with the speeds of sound from Voigt's averages of VASP's r²SCAN+rVV10 elastic constants. For those a learned potential proposed how the ions follow a strain.", "known_error": "For 17 films, the value at 300 K was a median 0.75 of the measured one, and 0.55 to 1.5 for eight in ten. It told them apart no better than one constant does.", "longitudinal_and_transverse_speeds_km_per_s": [13.0, 7.91], "at_300_k_w_per_m_k": 1.9, "at_high_temperature_w_per_m_k": 4.5}, "thermodynamics": {"method": "Our harmonic sums over the same r²SCAN+rVV10 modes of our DFT code, at constant volume.", "known_error": "They weren't checked against measurements. They leave out anharmonicity, expansion, the glass transition and the configurational entropy.", "heat_capacity_j_per_g_k": {"100 K": 0.121, "150 K": 0.299, "200 K": 0.509, "250 K": 0.724, "300 K": 0.925, "400 K": 1.26, "500 K": 1.51, "600 K": 1.68}, "vibrational_entropy_at_300_k_j_per_k_and_mole_of_atoms": 5.59, "zero_point_energy_mev_per_atom": 159.0}, "vibrations": {"method": "Our sums over the same harmonic r²SCAN+rVV10 modes and Allen–Feldman diffusivities of our DFT code, with the cells pooled. A participation ratio is 1 where all atoms share a mode's energy equally.", "known_error": "They weren't checked against measurements. In four cells of various glasses, VASP's wavenumbers agreed within about 5 cm⁻¹ (root mean square). So small a cell describes the lowest band poorly, and overstates a localised mode's participation ratio.", "columns": ["per cent of the modes", "their mean diffusivity in mm²/s", "per cent of the conductivity at 300 K", "their mean participation ratio at Γ", "per cent of the infrared intensity at Γ, by the Born charges of cells 1, 3 and 4"], "by_wavenumber_per_cm": {"0 to 200": [1.9, 2.902, 17.2, 0.29, 0.6], "200 to 400": [11.9, 0.993, 31.8, 0.41, 3.0], "400 to 600": [18.8, 0.744, 28.5, 0.46, 5.9], "600 to 800": [19.4, 0.573, 15.4, 0.46, 11.2], "800 to 1000": [17.2, 0.353, 5.1, 0.35, 17.4], "1000 to 1200": [16.1, 0.201, 1.6, 0.26, 25.8], "1200 to 1400": [8.5, 0.133, 0.3, 0.13, 21.7], "1400 to 1600": [2.1, 0.066, 0.0, 0.06, 4.7], "1600 to 1800": [0.1, 0.033, 0.0, 0.01, 0.9], "1800 to 2000": [0.4, 0.004, 0.0, 0.01, 1.1], "2000 to 2200": [0.2, 0.0, 0.0, 0.01, 0.1], "2200 to 2400": [0.3, 0.008, 0.0, 0.01, 2.3], "2400 to 2600": [0.7, 0.001, 0.0, 0.01, 1.3], "2600 to 2800": [0.4, 0.003, 0.0, 0.01, 0.7], "2800 to 3000": [0.3, 0.003, 0.0, 0.01, 0.9], "3000 to 3200": [0.4, 0.002, 0.0, 0.01, 1.3], "3200 to 3400": [0.6, 0.001, 0.0, 0.01, 0.6], "3400 to 3600": [0.7, 0.001, 0.0, 0.01, 0.5]}}, "dielectric_response": {"method": "Perturbation theory in r²SCAN+rVV10 by our DFT code, on a shifted 2×2×2 mesh, with the ions' part from the harmonic modes at Γ. One soft mode can dominate that part in a cell, so these are medians over cells 1, 3 and 4.", "known_error": "These weren't checked against measurements, and defect levels in a quenched cell's gap can inflate them. In 16 cells the electronic constant was a median 7% above that of a method in VASP, and the static one 11%.", "electronic_dielectric_constant": 7.92, "static_dielectric_constant": 12.1, "mean_born_charges_e": {"B": 1.23, "H": -0.13, "N": -2.23}}, "notes_on_the_results": {"remarks": ["2 of the 6 melts ended with crystallites or stacked layers, and are left out."]}, "run_times": ["r²SCAN+rVV10 relaxation, perturbation theory with a field and Allen–Feldman sums in our DFT code, 4 runs (106 to 110 atoms): 369 to 457 s each on 16 vCPUs (AMD EPYC).", "r²SCAN+rVV10 relaxation, perturbation theory and Allen–Feldman sums in our DFT code (110 atoms): 293 s on 16 vCPUs (AMD EPYC)."]}